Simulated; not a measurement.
{"formula": "CuGaSnS4", "space_group": "I-4", "property": "spin–orbit splittings at the band edges", "method": {"name": "r²SCAN with spin–orbit coupling", "program": "dft", "known_error": "In our tests on 11 semiconductors with no atom heavier than tellurium, r²SCAN's split-off energies were typically 5% under the measured ones (in Carrier and Wei, arXiv:cond-mat/0403409), while its gaps are usually too narrow, and its spin splittings have had only one test against measurement (Sakano et al., arXiv:1205.3005)."}, "notes": ["The bands, and so the gap, were made self-consistent with spin–orbit coupling, with no atom moved.", "The remaining notes are on the crystal's structure and ground state.", "r²SCAN puts Cu's and Ag's filled d levels too high, so such a compound's gap is typically 0.6 to 1.1 eV too narrow, and can close."], "values": {"r²SCAN_gap_without_the_coupling_eV": 1.29, "r²SCAN_gap_with_the_coupling_eV": 1.27, "valence_top_at": "Γ", "conduction_bottom_at": "Γ", "valence_spin_splitting_meV": 0, "valence_spin_splitting_coefficient_α_eV_Å": 0.07, "conduction_spin_splitting_meV": 0, "conduction_spin_splitting_coefficient_α_eV_Å": 0.07}, "structure": {"cell": {"a": 5.425, "c": 10.465}, "sites": [["Cu", "2a", 0, 0, 0], ["Ga", "2c", 0, 0.5, 0.25], ["Sn", "2b", 0, 0, 0.5], ["S", "8g", 0.2387, 0.2416, 0.8676]], "relaxed_in": "r²SCAN", "starting_structure": "a calculated one, made by putting other elements into a structure from the Materials Project or the Crystallography Open Database and relaxing it with the learned potential PET-OMat"}, "ground_state": {"method": "r²SCAN", "program": "dft", "energy_above_hull_meV_per_atom": 32, "magnetic_order": "none"}, "notes_on_the_results": {"notes": ["Without the coupling, the valence edge at Γ has three levels within 105 meV. With it, the second pair of levels there lies 26 meV lower than the first, and the third 118 meV lower. The closest fit to one threefold level has a split-off energy of 34 meV. That doesn't count as a value, since unrelated levels can fit so small an energy by chance.", "Without the coupling, the conduction edge isn't a threefold level that lies clear of the other bands, so it gets no split-off energy.", "Spins at the valence edge: the band's two branches lie within 1 meV of each other. Near Γ they part by 2αk, with a linear coefficient α of 0.07 eV Å across [0 0 1] and next to nothing along it. The two branches carry next to no spin.", "Spins at the conduction edge: the band's two branches lie within 1 meV of each other. Near Γ they part by 2αk, with a linear coefficient α of 0.07 eV Å across [0 0 1] and next to nothing along it. The spins turn the opposite way to k as k goes round the point, in Dresselhaus's pattern. Their component along any one axis makes up at most 50% of their squared length, with each direction of k weighted by its splitting squared. Rashba's pattern makes up 0% of the spins' squared length, with the same weights."]}, "run_times": {"this_property": ["r²SCAN+SOC single point with band energies (7 atoms, 75 k-points, with a search for the band edges over many further k-points): 18 s on 16 vCPUs (AMD EPYC)."]}}